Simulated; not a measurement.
{"material": "amorphous Y₇₃Si₁₅Zr₁₂ oxynitride with 27% N", "family": "amorphous high-κ oxides", "design": {"base": "Y", "second": "Zr", "second_percent": 12, "third": "Si", "third_percent": 15, "fourth": null, "fourth_percent": 0, "nitrogen": 27}, "nominal_atomic_percent": {"N": 15.94, "O": 43.09, "Si": 6.15, "Y": 29.91, "Zr": 4.92}, "method": "One cell of this glass, which learned potentials quenched from the melt and DFT then relaxed. One cell's values scatter about the glass's. Springs kept the hot anions from pairing. So fast a quench leaves more disorder than a real glass has, and the composition may really crystallise or unmix. VASP then calculated the cells in r²SCAN+rVV10 at one k-point, without spin. A cell counts as relaxed if no force is over 0.15 eV/Å. A learned potential proposes how the ions follow a strain or a field, and directions in which it slides are pinned. That can leave one cell's modulus a fifth too high. The moduli are Voigt's averages, an upper bound. Neighbours are counted within 1.32 times the cation's usual distance to its three nearest anions, and their means are over the cations. The mean bond length averages each kind of bond's median. The formation energy is from the elements' crystals and molecules, whose runs had their own cutoff and k-meshes, with no correction. The electrons' responses are plain r²SCAN's. The spectrum is of independent electrons on a finer mesh, with the empty bands raised by HSE06's shift. Tauc's line is fitted where α is 30,000 to 200,000 per cm, and no gap is given where it ends well below the cells' lowest transitions. The index is at 633 nm, from ε∞ in a finite field, with that spectrum's dispersion.", "check_against_measurements": {"summary": "Against measurements on dense films and bulk glasses of oxides and oxynitrides, this method's mean error, and its root-mean-square error in a change, were: density 1% low and 5% (45 cases); Young's modulus 18% low and 21% (29 cases); index 1% high and 3% (34 cases); dielectric constant κ 3% low and 37% (76 cases); Tauc gap 13% low and 23% (31 cases, and 1 with no value). Over amorphous materials of all sorts, they were 1% high and 2% for 50 bond lengths, and 1% high and 13% for 53 coordination numbers. No formation energy or thermal conductivity was compared.", "properties": {"density": {"bar": "met", "least_change_taken_as_resolved": "12%"}, "Young's modulus": {"bar": "missed, with an error in a change of 21% (23% among films), against a bar of 11% and 64% for predicting no change", "least_change_taken_as_resolved": "26%"}, "refractive index": {"bar": "missed, with an error in a change of 4.1% among films, against a bar of 3.5% and 19% for predicting no change", "least_change_taken_as_resolved": "7%"}, "dielectric constant κ": {"bar": "missed, with an error in a change of 37% (45% among films), against a bar of 15% and 90% for predicting no change", "least_change_taken_as_resolved": "57%"}, "Tauc gap": {"bar": "missed, with an error in a change of 23%, against a bar of 9% and 39% for predicting no change", "least_change_taken_as_resolved": "26%"}, "mean bond length": {"bar": "missed, with an error in a change of 2.7% among films, against a bar of 2% and 22% for predicting no change", "least_change_taken_as_resolved": "4%"}, "mean coordination number": {"bar": "missed, with an error in a change of 13% (15% among films), against a bar of 10% and 69% for predicting no change", "least_change_taken_as_resolved": "17%"}}}, "atoms_in_the_cell": {"N": 16, "O": 43, "Si": 6, "Y": 30, "Zr": 5}, "density_g_per_cm3": 4.839, "youngs_modulus_gpa": 118.767, "mean_coordination": 5.585, "mean_bond_length_angstrom": 2.22, "formation_energy_ev_per_atom": -3.092, "static_dielectric_constant": 17.073, "refractive_index": 2.12, "tauc_gap_ev": 3.804, "bulk_modulus_gpa": 99.363, "shear_modulus_gpa": 45.652, "electronic_dielectric_constant": 4.292, "hse06_gap_between_levels_at_gamma_ev": 3.005, "failures": [], "structure_from_the_learned_potential": {"cubic_cell_side_angstrom": 11.313, "positions_angstrom": {"N": [[0.997, 8.66, 8.956], [1.597, 10.854, 6.988], [7.048, 8.315, 0.786], [5.38, 2.178, 0.189], [9.291, 3.425, 7.802], [6.818, 6.371, 3.501], [4.779, 0.957, 8.969], [4.545, 10.805, 0.138], [5.939, 9.046, 3.67], [7.242, 3.68, 5.789], [8.684, 2.606, 10.975], [3.656, 4.606, 1.015], [4.848, 7.0, 5.427], [10.063, 9.003, 0.032], [0.886, 2.161, 7.31], [1.04, 6.167, 0.642]], "O": [[10.047, 6.911, 2.411], [11.029, 2.93, 1.346], [1.616, 5.203, 6.597], [9.865, 5.248, 5.049], [5.183, 8.476, 8.181], [11.016, 3.899, 10.312], [7.394, 1.019, 7.306], [9.406, 6.405, 10.035], [2.299, 1.993, 1.587], [1.388, 7.432, 3.859], [8.713, 7.749, 6.211], [6.416, 3.485, 8.979], [6.273, 3.761, 2.484], [3.637, 4.033, 3.897], [9.746, 9.407, 3.657], [0.318, 11.176, 2.314], [0.893, 4.189, 3.59], [4.336, 4.242, 6.584], [3.604, 1.551, 6.634], [7.727, 9.018, 9.196], [3.834, 6.111, 9.274], [9.384, 4.836, 0.878], [10.603, 0.105, 8.601], [11.035, 8.836, 6.643], [7.007, 0.182, 10.195], [3.946, 10.592, 5.414], [2.194, 8.112, 6.526], [10.47, 5.994, 7.53], [2.071, 1.167, 4.682], [4.387, 7.588, 0.17], [9.774, 2.273, 3.618], [5.489, 0.964, 3.247], [1.519, 9.208, 0.351], [8.076, 11.217, 1.357], [2.811, 9.645, 2.654], [1.434, 0.363, 10.437], [7.987, 0.178, 4.493], [6.314, 5.457, 10.824], [7.48, 6.199, 8.064], [4.244, 7.106, 2.885], [10.359, 0.426, 6.026], [2.515, 3.356, 9.615], [6.867, 9.903, 6.283]], "Si": [[2.788, 0.339, 5.89], [0.152, 0.653, 7.215], [5.317, 0.738, 10.59], [5.552, 7.379, 3.929], [1.2, 9.145, 7.333], [10.008, 3.438, 0.198]], "Y": [[6.129, 10.547, 8.277], [5.698, 2.534, 7.299], [9.511, 0.12, 2.852], [2.406, 5.641, 2.706], [9.138, 9.844, 5.729], [8.711, 2.013, 5.641], [2.573, 1.331, 8.815], [2.482, 3.36, 5.695], [3.524, 6.258, 7.17], [8.709, 1.513, 9.013], [9.553, 7.744, 8.403], [2.485, 11.179, 0.995], [0.759, 1.932, 3.112], [5.932, 7.437, 9.939], [4.929, 9.165, 1.512], [3.181, 8.623, 4.531], [2.445, 7.35, 10.609], [6.575, 7.781, 6.673], [10.091, 4.533, 3.071], [4.625, 4.014, 10.182], [0.162, 4.098, 8.183], [0.141, 6.663, 5.681], [1.646, 3.755, 0.232], [7.198, 2.025, 1.293], [8.036, 4.656, 9.816], [5.614, 5.72, 1.491], [8.168, 7.999, 2.774], [0.517, 8.921, 2.385], [4.294, 2.67, 2.216], [5.693, 4.624, 4.62]], "Zr": [[6.0, 10.884, 4.527], [8.074, 9.746, 11.17], [8.607, 5.018, 6.671], [0.271, 10.024, 10.252], [10.39, 6.724, 0.411]]}}, "structure_relaxed_by_dft": {"cubic_cell_side_angstrom": 11.299, "positions_angstrom": {"N": [[0.987, 8.649, 8.946], [1.605, 10.84, 6.955], [7.035, 8.293, 0.751], [5.382, 2.184, 0.212], [9.29, 3.397, 7.782], [6.821, 6.37, 3.479], [4.773, 0.994, 8.967], [4.511, 10.821, 0.143], [5.942, 9.042, 3.642], [7.24, 3.687, 5.785], [8.681, 2.551, 10.995], [3.641, 4.606, 1.009], [4.844, 6.99, 5.412], [10.061, 9.013, 0.103], [0.889, 2.158, 7.279], [1.033, 6.176, 0.655]], "O": [[10.025, 6.893, 2.419], [11.03, 2.954, 1.36], [1.617, 5.206, 6.587], [9.856, 5.225, 5.057], [5.174, 8.458, 8.177], [10.977, 3.918, 10.3], [7.377, 1.006, 7.275], [9.353, 6.446, 10.034], [2.282, 2.009, 1.598], [1.379, 7.42, 3.855], [8.712, 7.732, 6.195], [6.463, 3.448, 8.981], [6.249, 3.764, 2.493], [3.635, 4.039, 3.904], [9.752, 9.39, 3.648], [0.325, 11.166, 2.308], [0.886, 4.183, 3.605], [4.333, 4.241, 6.606], [3.618, 1.546, 6.619], [7.746, 9.031, 9.146], [3.841, 6.097, 9.274], [9.344, 4.824, 0.873], [10.592, 0.081, 8.555], [11.022, 8.826, 6.628], [6.974, 0.166, 10.182], [3.958, 10.572, 5.396], [2.195, 8.105, 6.515], [10.46, 5.981, 7.538], [2.098, 1.169, 4.654], [4.387, 7.585, 0.167], [9.74, 2.27, 3.597], [5.526, 0.968, 3.205], [1.533, 9.208, 0.337], [8.025, 11.15, 1.384], [2.804, 9.632, 2.648], [1.417, 0.386, 10.433], [7.991, 0.17, 4.488], [6.308, 5.428, 10.812], [7.464, 6.174, 8.061], [4.241, 7.113, 2.878], [10.362, 0.426, 5.98], [2.509, 3.35, 9.597], [6.841, 9.884, 6.261]], "Si": [[2.802, 0.339, 5.869], [0.158, 0.648, 7.183], [5.313, 0.751, 10.587], [5.558, 7.376, 3.919], [1.2, 9.136, 7.324], [9.989, 3.417, 0.211]], "Y": [[6.102, 10.532, 8.255], [5.689, 2.535, 7.297], [9.498, 0.108, 2.836], [2.397, 5.633, 2.711], [9.132, 9.836, 5.718], [8.702, 2.012, 5.639], [2.568, 1.325, 8.807], [2.481, 3.363, 5.697], [3.526, 6.253, 7.174], [8.67, 1.511, 9.003], [9.564, 7.751, 8.374], [2.46, 11.179, 1.018], [0.741, 1.938, 3.127], [5.941, 7.408, 9.931], [4.912, 9.172, 1.498], [3.166, 8.603, 4.521], [2.454, 7.353, 10.59], [6.577, 7.761, 6.675], [10.056, 4.533, 3.071], [4.635, 3.983, 10.163], [0.172, 4.084, 8.174], [0.134, 6.652, 5.67], [1.64, 3.752, 0.227], [7.167, 2.006, 1.368], [8.051, 4.644, 9.827], [5.601, 5.723, 1.485], [8.157, 8.005, 2.755], [0.499, 8.893, 2.359], [4.273, 2.671, 2.224], [5.692, 4.624, 4.605]], "Zr": [[6.002, 10.866, 4.514], [8.069, 9.73, 11.147], [8.595, 5.002, 6.673], [0.268, 10.026, 10.251], [10.366, 6.709, 0.418]]}}, "run_times": ["melt and quench on the learned potential PET-MAD-S 1.6 (with VASP's single points, to correct its pressure), 6 runs (100 to 103 atoms): 5,520 to 8,518 s each on 4 vCPUs (AMD EPYC).", "r²SCAN+rVV10 relaxation in VASP, 6 runs (100 to 103 atoms): 313 to 604 s each on 16 vCPUs (AMD EPYC, Intel Xeon).", "r²SCAN response to a field in VASP, 4 runs (100 atoms): 1,880 to 3,879 s each on 16 vCPUs (AMD EPYC).", "r²SCAN+rVV10 force constants in VASP, 4 runs (100 atoms): 503 to 810 s each on 16 vCPUs (AMD EPYC, Intel Xeon).", "r²SCAN+rVV10 elastic constants in VASP, 6 runs (100 to 103 atoms): 657 to 1,345 s each on 16 vCPUs (AMD EPYC, Intel Xeon).", "HSE06 levels in VASP, 4 runs (100 atoms): 234 to 467 s each on 16 vCPUs (AMD EPYC, Intel Xeon).", "r²SCAN optical spectrum in VASP, 4 runs (100 atoms): 674 to 1,181 s each on 16 vCPUs (AMD EPYC)."]}